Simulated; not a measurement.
{"property": "capture of carriers at a defect's level", "host": "α-quartz SiO₂", "formula": "SiO2", "space_group": "P3_221", "defect": "Al on a site of Si next to an interstitial F", "symbol": "Al_Si–F_i", "level": "(-1/-2)", "method": "Every value is calculated by DFT, and not measured, in our plane-wave PAW DFT code. Each is under its method's name: the screened hybrid HSE06; DD-r²SCAN, which is r²SCAN with a share of 1/ε∞ = 0.417 of unscreened exact exchange; the middle-range hybrid HISS; or plain r²SCAN, whose gap is too narrow. The cell has 144 sites, on r²SCAN's lattice, with one mean-value k-point and smooth cutoffs centred on 510 eV (HSE06 and HISS) and 570 eV (DD-r²SCAN and r²SCAN). Each charge's start came from a search of many sites, shapes and spins in r²SCAN and HSE06, on an earlier build. HSE06 relaxed those starts. To find two states that a downhill path joins, one charge's structure is then given the other charge and relaxed. Each method relaxed both states at those spins, and followed each along the line through the minima, with closed shells kept unpolarised. Lower electronic states were searched for at both minima's structures, and not at the other points. The points take a looser SCF tolerance than the default, which moved a test's energy by under 0.2 meV. Where the carrier leaves its orbital on the defect, the difference of the two curves is extended as a straight line. Levels have Kumagai and Oba's correction (Phys. Rev. B 89, 195205), and count from that method's own band edges. The ions beyond the cell are added, as a second vibration that a point charge displaces, to the relaxation energies, Huang–Rhys factors, light, barriers and cross-sections. Cross-sections follow Alkauskas, Yan and Van de Walle (Phys. Rev. B 90, 075202), on each method's anharmonic curves. All take HSE06's electron–phonon coupling with the bands within 26 meV of the edge, uncorrected for the cell's charge, and a point charge's Sommerfeld factor at HSE06's harmonic mean mass. That analysis is by our own code. There is no spin–orbit coupling, dispersion term, vibrational entropy or narrowing of the gap by vibrations.", "lab_check": {"result": "This kind missed most of the marks that were set before it was compared with measurements. Only its levels passed. The figures are HSE06's, mostly for Si, Ge and GaN, and no gate oxide or silicon nitride was checked.", "levels": "Passed in HSE06 and DD-r²SCAN, and missed in the other two. 55 of 57 were found, and missed by 0.13 eV on average (10% of the gap), and by up to 0.67. DD-r²SCAN's missed by 0.13, HISS's by 0.18 and r²SCAN's by 0.28. Differences within a host missed by 0.14 eV, which is 90% of their mean size, though those over 0.2 eV had the right sign in 93% of pairs. The only three in oxides (Ga₂O₃ and ZnO) were all about 0.4 eV too shallow (34 to 71% of their depth). HSE06's gaps of GaN and AlN are 8% too narrow, and the other hybrids' 5 to 16% too wide. Oxides' gaps may be further off.", "relaxation_energies": "Missed. 20 were too large by 0.17 eV on average (53% of the measured mean), as an offset and not a factor, and the other hybrids' were larger still. In GaN about 0.07 eV of that comes from how the measured ones are defined. Changes within a host were good to 28%, and those over 0.1 eV had the right sign in 96% of pairs. Ten phonon energies were 37% too low, largely as they leave out the ions beyond the cell.", "light": "Missed. All 16 energies were too low, by 0.45 eV on average (17%; DD-r²SCAN's missed by 12% and HISS's by 11%) and by up to 1.3 in ZnO, though changes over 0.2 eV within a host all had the right sign. Ten widths in GaN were within 11% on average, but their order was unreliable.", "cross_sections": "Missed badly. 30 of 44 got a value. The 16 that release under three times their relaxation energy were off by a median factor of 10, and by up to 10⁵. The other 14 were off by a median factor of about 6,000, and by up to 10¹⁰ or more, nearly all too low, as were all 7 at attractive centres.", "barriers": "Missed. The cross-sections' own had a value for only 11, which missed by 0.02 eV on average, or as much as their size. Of the 16 classical barriers on the curves, 8 were under 0.1 eV, and the rest were 0.12 to 2.3 eV. So a high barrier or a small cross-section here doesn't show that the real capture is slow."}, "known_error": "A random sample, of 69 levels of 25 defects, was repeated in HSE06 in a cell about twice as large, at one k-point. In gaps over 2 eV the levels moved by 0.3% of the gap on average, the relaxation energies by 1.5% of their mean and the barriers by 5% of theirs. In narrower gaps those were 1.3%, 7% and 27%, the last mostly in a few cases. Cross-sections typically moved under twofold, but at worst by over 10⁵ (in Ge). By the later, fuller set of those repeats, about one in nine distances between the minima, and one in seven Huang–Rhys factors, moved by 10% or more. Searching 26 crossings in all coordinates changed their barriers by about 20% of their mean, and lowered 5 by over 0.1 eV. In a small cell, VASP's HSE06 repeated 172 sums of the two relaxation energies to 0.3% of their mean in the wider gaps, and to 0.5% in the narrower. In one more it ended in another electronic state, and was 55% higher. A barrier that rests on an extended curve is rough. Searching 61 defects again, with three times the random moves, found a lower state at 7 of their 183 stable charges (4%).", "definitions": "Q is the mass-weighted distance along the straight line from the higher charge's minimum (x = 0) to the lower's (x = 1). A charge's relaxation energy is its energy at the other's structure above its own minimum. Its phonon energy is from the cell's curvature along Q about that minimum, and its Huang–Rhys factor counts the phonons in its relaxation. A barrier on the curves is the least classical energy at which the two states meet, with the carrier at its band's edge. Tunnelling or a crossing off the line can make a real activation energy far lower, and a repulsive centre's field adds to it. Marcus's is (released − λ)²/4λ, for the mean relaxation energy λ, where the two are within twofold. A capture is inverted if it releases more than the final charge's relaxation energy. Light's energies are vertical ones, between the level and that band's edge. They're given where they lie in the gap and both charges keep the carrier on the defect, and don't show that it glows. A width is at half height, for a Gaussian. It takes one vibration along the line for all those in the cell, and so is narrower than they would give wherever soft and stiff ones both take part. A cross-section is for direct capture by many phonons alone, into one final structure, and is the coefficient over √(3kT/m), with the density-of-states mass. It leaves out capture through excited or hydrogen-like states, other vibrations, Auger capture and light, so a real one can be far larger. The carrier is taken to be in its band, though many oxides trap holes by themselves. A host's atom between the sites, with an empty site beside it, has sometimes just swung aside by about 1 Å, with its bonds whole. A small v is a vacancy.", "notes_with_values_in_HSE06_unless_they_name_another_method": ["Some of these results are doubtful; see the notes after them."], "band_gap_eV": {"HSE06": 7.82, "DD-r²SCAN": 10.58, "HISS": 8.97, "r²SCAN": 6.61}, "level_above_valence_band_eV": {"HSE06": 3.54, "DD-r²SCAN": 5.29, "HISS": 4.16, "r²SCAN": 2.75}, "distance_between_the_minima_u½Å": {"HSE06": 2.75, "DD-r²SCAN": 8.14, "HISS": 3.18, "r²SCAN": 2.68}, "longest_move_of_an_atom_Å": {"HSE06": 0.26, "DD-r²SCAN": 1.09, "HISS": 0.31, "r²SCAN": 0.26}, "part_of_each_relaxation_energy_from_ions_beyond_the_cell_eV": 0.33, "states": [{"charge": -1, "net_spin_μB": 1, "structure_in_HSE06": "One Al lies on a 4-fold site of Si, with 4 O at 1.71 to 1.84 Å. One F lies between the sites, with 1 Si at 1.74 Å and 1 O at 1.99 Å. Those two atoms are 2.64 Å apart.", "relaxation_energy_eV": {"HSE06": 1.56, "DD-r²SCAN": 1.85, "HISS": 1.77, "r²SCAN": 1.2}, "phonon_energy_meV": {"HSE06": 42, "DD-r²SCAN": 19, "HISS": 37, "r²SCAN": 39}, "Huang_Rhys_factor": {"HSE06": 32.0, "DD-r²SCAN": 80.0, "HISS": 42.0, "r²SCAN": 25.0}}, {"charge": -2, "net_spin_μB": 0, "structure_in_HSE06": "One Al lies on a 4-fold site of Si, with 4 O at 1.73 to 1.75 Å. One F lies between the sites, with 1 Si at 1.71 Å. Those two atoms are 2.76 Å apart.", "relaxation_energy_eV": {"HSE06": 2.1, "DD-r²SCAN": 2.13, "HISS": 2.12, "r²SCAN": 1.95}, "phonon_energy_meV": {"HSE06": 42, "DD-r²SCAN": 22, "HISS": 38, "r²SCAN": 42}, "Huang_Rhys_factor": {"HSE06": 44.0, "DD-r²SCAN": 84.0, "HISS": 50.0, "r²SCAN": 41.0}}], "electron_capture": {"reaction": "Al_Si–F_i(-1) + e⁻ → Al_Si–F_i(-2)", "centre": "repulsive", "energy_released_eV": {"HSE06": 4.28, "DD-r²SCAN": 5.29, "HISS": 4.82, "r²SCAN": 3.85}, "barrier_on_the_curves_eV": {"DD-r²SCAN": "over 2.5"}, "Marcus's_barrier_eV": {"HSE06": 0.82, "DD-r²SCAN": 1.38, "HISS": 1.06, "r²SCAN": 0.82}, "emitted_light_eV": {"HSE06": 2.18, "DD-r²SCAN": 3.17, "HISS": 2.7, "r²SCAN": 1.9}, "its_width_at_0_K_eV": {"HSE06": 0.86, "DD-r²SCAN": 0.55, "HISS": 0.81, "r²SCAN": 0.83}, "absorbed_light_that_frees_the_carrier_eV": {"HSE06": 5.84, "DD-r²SCAN": 7.14, "HISS": 6.59, "r²SCAN": 5.06}, "doubts_on_the_cross_section": "A point charge overstates the repulsion of so heavy or weakly screened a carrier.", "direct_multiphonon_cross_section_at_300_K_cm²": {"HSE06": "under 1e-24", "HISS": "under 1e-24", "r²SCAN": 1.5e-24}, "in_HSE06": {"coupling_eV_per_u½Å": 0.0046, "coupling_taken_at": "Al_Si–F_i(-2)", "Sommerfeld_factor_at_300_K": 3.5e-05}}, "hole_capture": {"reaction": "Al_Si–F_i(-2) + h⁺ → Al_Si–F_i(-1)", "centre": "attractive", "energy_released_eV": {"HSE06": 3.54, "DD-r²SCAN": 5.29, "HISS": 4.16, "r²SCAN": 2.75}, "barrier_rests_on_an_extended_curve_in": "HISS", "barrier_on_the_curves_eV": {"HSE06": "not found, as the level stops moving", "DD-r²SCAN": "not found, as too few points count", "r²SCAN": "not found, as the level stops moving"}, "Marcus's_barrier_eV": {"HSE06": 0.4, "DD-r²SCAN": 1.37, "HISS": 0.63, "r²SCAN": 0.22}, "emitted_light_eV": {"HSE06": 1.98, "DD-r²SCAN": 3.44, "HISS": 2.39, "r²SCAN": 1.55}, "its_width_at_0_K_eV": {"HSE06": 0.6, "DD-r²SCAN": 0.54, "HISS": 0.66, "r²SCAN": 0.54}, "absorbed_light_that_frees_the_carrier_eV": {"HSE06": 5.64, "DD-r²SCAN": 7.41, "HISS": 6.28, "r²SCAN": 4.71}, "doubts_on_the_cross_section": "An attractive centre often captures much faster through its hydrogen-like states.", "direct_multiphonon_cross_section_at_300_K_cm²": {"HISS": 4.5e-20}, "in_HSE06": {"coupling_eV_per_u½Å": 0.035, "coupling_taken_at": "Al_Si–F_i(-1)", "Sommerfeld_factor_at_300_K": 130.0}}, "agreement_between_methods": {"the_level_lies": {"in the gap's lower half": "HSE06, DD-r²SCAN, HISS and r²SCAN"}, "the_electron's_capture_is": {"inverted": "HSE06, DD-r²SCAN, HISS and r²SCAN"}, "the_hole's_capture_is": {"inverted": "HSE06, DD-r²SCAN, HISS and r²SCAN"}, "range_of_λ_among_the_hybrids_as_percent_of_its_mean": 8}, "atoms_in_HSE06": {"orbital_that_takes_the_carrier": "By Löwdin's projections at x = 0.5 and one k-point, which can make like atoms differ, it has 68% on O4 (mostly p), 19% on F1 (mostly p) and 6% on O8 (mostly p), and 0% on the half of the atoms that is furthest from the defect.", "bonds_and_near_distances_that_change_most_Å_from_-1_to_-2": ["F1–O4 1.99 → 2.34", "O4–Al1 1.838 → 1.726", "Si1–O8 1.675 → 1.764", "O4–Si1 1.702 → 1.626", "O5–Si1 1.640 → 1.693", "Si1–O6 1.629 → 1.670", "Si1–F1 1.744 → 1.706"], "columns": "atom | place at x = 0, in Å from the defect's middle | move to x = 1, in Å | moments at x = 0 and 1, in μB | Bader charges likewise", "nearest_atoms": ["Al1 | -1.17 0.59 -0.18 | 0.07 -0.05 0.12 | 0.01 0.00 | 2.59 2.59", "F1 | 1.17 -0.59 0.18 | 0.15 -0.20 -0.09 | 0.24 0.00 | -0.71 -0.90", "O1 | -2.04 -0.76 -0.77 | -0.02 0.06 -0.03 | 0.00 0.00 | -1.68 -1.68", "O2 | -2.13 1.83 0.50 | 0.03 0.06 -0.10 | 0.01 0.00 | -1.67 -1.68", "O3 | -0.11 1.19 -1.39 | 0.04 -0.04 0.05 | 0.00 0.00 | -1.67 -1.67", "Si1 | 0.56 -1.44 1.58 | -0.03 0.10 -0.07 | 0.01 0.00 | 3.36 3.35", "O5 | 0.47 -2.81 0.68 | -0.07 -0.01 0.02 | 0.00 0.00 | -1.66 -1.66", "O6 | 1.99 -1.26 2.34 | -0.02 0.06 0.00 | 0.00 0.00 | -1.67 -1.67", "O7 | 3.39 -0.63 -0.91 | 0.14 0.01 -0.12 | 0.01 0.00 | -1.67 -1.68", "O8 | -0.40 -1.95 2.85 | 0.08 -0.08 0.04 | 0.02 0.00 | -1.66 -1.66"]}, "curves_in_HSE06": {"columns": "x | Q in u½Å | the cell's energy in eV above its own minimum, of Al_Si–F_i(-1) | of Al_Si–F_i(-2). Brackets mark a point that the curve leaves out, as one charge's electrons are changing their state there or before it, and a dash one that wasn't obtained.", "points": ["-1.13 | -3.12 | 2.637 | (8.980)", "-0.86 | -2.38 | 1.428 | 6.870", "-0.59 | -1.62 | 0.623 | 4.818", "-0.31 | -0.85 | 0.161 | 3.147", "0.00 | 0.00 | 0.000 | 1.772", "0.25 | 0.69 | 0.094 | 0.972", "0.50 | 1.38 | 0.357 | 0.423", "0.75 | 2.07 | 0.753 | 0.104", "1.00 | 2.75 | 1.227 | 0.000", "1.29 | 3.55 | 1.765 | 0.134", "1.61 | 4.44 | (2.356) | 0.594", "1.94 | 5.35 | – | 1.396", "2.29 | 6.32 | – | 2.597"]}, "host_crystal": {"primitive_cell_Å": ["4.9192 0.0000 0.0000", "-2.4596 4.2602 0.0000", "0.0000 0.0000 5.4160"], "supercell_matrix": [[-2, 1, 0], [-2, -3, 0], [2, 1, 2]], "nearest_image_Å": 13, "means_over_directions_in_r²SCAN": {"optical_permittivity": 2.4, "static_permittivity": 4.5, "mean_longitudinal_optical_phonon_meV": 124}, "masses_of_one_band_and_valley_in_HSE06": {"electron": {"density_of_states": 0.49, "harmonic_mean": 0.49}, "hole": {"density_of_states": 4.2, "harmonic_mean": 3.0}}}, "notes_on_the_results": {"notes_with_values_in_HSE06_unless_they_name_another_method": ["In Al_Si–F_i(-2) the parts have moved apart.", "In the search for starts this pair at -2 lay above its separated parts at every Fermi level, so there it isn't bound, and would last only while they can't move.", "In HSE06 and r²SCAN the level stops moving along the line before it reaches the valence band. An excited state, which an extended curve may follow, or other motions could still take it there, so this doesn't show that holes are captured slowly.", "In DD-r²SCAN an atom ended over 0.25 Å from its start, so the values are for another structure than HSE06's.", "In DD-r²SCAN an atom moves by over 0.6 Å, so one straight vibration describes the change only roughly.", "A level that involves a strongly relaxed state can depend on the cell. "]}, "run_times": ["HSE06 relaxation and search for lower electronic states in our DFT code, 3 runs (145 atoms): 24 to 34 s each on one H100.", "HSE06 in our DFT code: both charges' relaxations, the points of both curves, and the searches for lower electronic states (145 atoms): 161 s on one H100.", "HSE06 relaxation of the perfect supercell, and band edges in the primitive cell, in our DFT code (144 atoms): 15 s on one H200.", "HSE06 electron–phonon couplings with the band edges in our DFT code (145 atoms): 112 s on one H100.", "DD-r²SCAN in our DFT code: both charges' relaxations, the points of both curves, and the searches for lower electronic states (145 atoms): 317 s on one H100.", "DD-r²SCAN relaxation of the perfect supercell, and band edges in the primitive cell, in our DFT code (144 atoms): 16 s on one H200.", "HISS in our DFT code: both charges' relaxations, the points of both curves, and the searches for lower electronic states (145 atoms): 185 s on one H100.", "HISS relaxation of the perfect supercell, and band edges in the primitive cell, in our DFT code (144 atoms): 24 s on one H200.", "r²SCAN in our DFT code: both charges' relaxations, the points of both curves, and the searches for lower electronic states (145 atoms): 642 s on 32 vCPUs (AMD EPYC 9755).", "r²SCAN relaxation of the perfect supercell, and band edges in the primitive cell, in our DFT code (144 atoms): 10 s on 32 vCPUs (AMD EPYC)."]}